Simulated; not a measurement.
{"formula": "BiFe2InO6", "space_group": "R3", "property": "electronic permittivity and Born charges", "method": {"name": "HSE06 perturbation theory, with the ions held, on the structure from r²SCAN+U (U = 2.5 eV on Fe), in its magnetic order", "program": "dft", "known_error": "In our tests of HSE06 on 15 magnetic insulators, beside four in which it gave no value or didn't finish, the electronic permittivity was typically 6% from the measured one, and no crystal's mean error was much over 10%, except in two compounds of Eu, whose values were 20 and 51% too high."}, "notes": ["The indices and the reflectance, at normal incidence, hold well below the gap and above the vibrations, and the polarisability is by Clausius and Mossotti's relation. A single permittivity is a mean over directions, and the single index and the reflectance follow from the mean electronic permittivity. The principal indices are listed lowest first, and the birefringence is their spread.", "Tensors have x along a and y in the plane of a and b, and a Born tensor is that of the atom at its site's listed position, with a row for each direction of the field. An element's sites are numbered in the structure's order.", "The structure's stability wasn't tested in HSE06.", "The values leave out spin–orbit coupling.", "The remaining notes are on the crystal's structure and ground state.", "In our tests on oxides, the gap in r²SCAN with a U missed measured ones by 0.5 eV on average, and was about as often too wide as too narrow.", "r²SCAN+U can choose the wrong magnetic order, or give one to a crystal that really has none."], "values": {"electronic_permittivity": 5.89, "refractive_index": 2.43, "principal_refractive_indices": [2.337, 2.471, 2.471], "birefringence": 0.135, "reflectance_below_the_gap": 0.173, "electronic_polarisability_Å3_per_formula_unit": 17.6, "electronic_permittivity_tensor": [[6.11, 0, 0], [0, 6.11, 0], [0, 0, 5.46]], "born_charges_e": [{"site": "Bi", "mean": 4.82, "tensor": [[5.24, 0.04, 0], [-0.04, 5.24, 0], [0, 0, 3.97]]}, {"site": "Fe1", "mean": 3.93, "tensor": [[3.98, -0.16, 0], [0.16, 3.98, 0], [0, 0, 3.84]]}, {"site": "Fe2", "mean": 4.03, "tensor": [[4.26, -0.05, 0], [0.05, 4.26, 0], [0, 0, 3.58]]}, {"site": "In", "mean": 3.59, "tensor": [[3.61, 0.14, 0], [-0.14, 3.61, 0], [0, 0, 3.56]]}, {"site": "O1", "mean": -2.71, "tensor": [[-3.03, 0.38, 0.16], [0.3, -2.36, 0.53], [0.04, 0.64, -2.73]]}, {"site": "O2", "mean": -2.75, "tensor": [[-3.03, 0.03, 0.43], [0.09, -2.97, -0.76], [0.62, -0.6, -2.25]]}]}, "structure": {"cell": {"a": 5.43, "c": 13.953}, "sites": [["Bi", "3a", 0, 0, 0], ["Fe", "3a", 0, 0, 0.2253], ["Fe", "3a", 0, 0, 0.7244], ["In", "3a", 0, 0, 0.5081], ["O", "9b", 0.0527, 0.7023, 0.7912], ["O", "9b", 0.0933, 0.3506, 0.2917]], "relaxed_in": "r²SCAN+U (U = 2.5 eV on Fe)", "starting_structure": "a calculated one from the Alexandria database"}, "ground_state": {"method": "r²SCAN+U", "program": "dft", "energy_above_hull_meV_per_atom": 52, "magnetic_order": "ferrimagnetic"}, "run_times": {"this_property": ["HSE06 single point (10 atoms, 50 k-points, spin-polarised): 10 s on 16 vCPUs (AMD EPYC).", "HSE06 DFPT permittivity and Born charges with their ground state (10 atoms, 50 k-points, further k-points of its own for the field's response, spin-polarised): 84 s on 16 vCPUs (AMD EPYC).", "Together these used 25 vCPU-minutes."]}}